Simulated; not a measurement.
{"formula": "C6H4Ag2N8", "space_group": "Pna2_1", "property": "effective masses", "method": {"name": "r²SCAN+rVV10 without spin–orbit coupling or phonons, as the bare bands' conductivity masses, averaged over each edge's carriers at 300 K", "program": "The DFT code and BoltzTraP2 26.3.1"}, "notes": ["A carrier's mass is the harmonic mean over directions.", "The distance to the next band is the least at one k-point, among the states within 0.1 eV of the edge.", "Values are capped at 50 mₑ. A heavier mass is only rough, and the interpolation's noise can make it far too light.", "Coordinates of k are in the reciprocal axes of the conventional cell.", "The remaining notes are on the crystal's structure and ground state.", "r²SCAN makes azides too stable beside N₂. So an azide can seem stable though the real one would release energy by giving off N₂.", "The gap in r²SCAN+rVV10 is typically 20 to 30% too narrow, by our tests."], "caution": "Some of these results are doubtful; see the notes after them.", "values": {"electron_mass_mₑ": 5.3, "electron_masses_by_direction_mₑ": {"along b": 2.6, "along a": 8.3, "along c": 20}, "electron_density_of_states_mass_mₑ": 5.3, "effective_density_of_conduction_states_at_300_K_per_cm3": 3.1e+20, "conduction_bottom_at": "zone-boundary point k = (0, 0.5, 0.5)", "distance_to_the_next_conduction_band_eV": 0.0, "hole_mass_mₑ": 7.8, "hole_masses_by_direction_mₑ": {"along a": 4.1, "along b": 7.3, "along c": "over 50"}, "hole_density_of_states_mass_mₑ": 10, "effective_density_of_valence_states_at_300_K_per_cm3": 8e+20, "valence_top_at": "Γ", "distance_to_the_next_valence_band_eV": 0.0}, "structure": {"cell": {"a": 12.65, "b": 3.493, "c": 19.871}, "sites": [["Ag", "4a", 0.1447, 0.1579, 0], ["Ag", "4a", 0.15, 0.7929, 0.3896], ["C", "4a", 0.1386, 0.6438, 0.6753], ["C", "4a", 0.1427, 0.3927, 0.7907], ["C", "4a", 0.1543, 0.9729, 0.1542], ["C", "4a", 0.1883, 0.7113, 0.6145], ["C", "4a", 0.1969, 0.9052, 0.2173], ["C", "4a", 0.1964, 0.4846, 0.7281], ["N", "4a", 0.0079, 0.6694, 0.0359], ["N", "4a", 0.0194, 0.2742, 0.8595], ["N", "4a", 0.0374, 0.3787, 0.7966], ["N", "4a", 0.0693, 0.305, 0.5036], ["N", "4a", 0.1101, 0.2265, 0.8917], ["N", "4a", 0.1491, 0.2803, 0.4725], ["N", "4a", 0.1889, 0.2986, 0.8491], ["N", "4a", 0.2103, 0.1219, 0.1032], ["H", "4a", 0.0558, 0.7122, 0.6817], ["H", "4a", 0.0734, 0.8957, 0.1426], ["H", "4a", 0.1461, 0.8384, 0.573], ["H", "4a", 0.1472, 0.7795, 0.2559]], "relaxed_in": "r²SCAN+rVV10", "starting_structure": "a measured one from the Crystallography Open Database"}, "ground_state": {"method": "r²SCAN+rVV10", "program": "dft", "energy_above_hull_meV_per_atom": 359, "magnetic_order": "none"}, "notes_on_the_results": {"notes": ["Two bands meet at the conduction bottom, to within 5 meV.", "Holes, whose edge lies at Γ: 4.14 mₑ along a, 7.32 along b and 120 along c, with a harmonic mean of 7.76. Their density-of-states mass, with all bands and valleys, is 10.0 mₑ. Two bands meet at the edge, to within 5 meV.", "The remaining notes are on the crystal's structure and ground state.", "Its volume ends 5% smaller than in the measured structure from which it began."], "on_the_method": {"known_error": "We have no test on bands as narrow as its electrons' and holes', whose masses depend strongly on the functional, and whose real carriers often hop as small polarons."}}, "run_times": {"this_property": ["r²SCAN+rVV10 single point with band energies, 5 runs (80 atoms, 12 k-points): from 52 s (bands at 22 k-points) to 4.8 min (bands at 320 k-points) on 16 vCPUs, summing to 17 min.", "BoltzTraP2, band interpolation and Boltzmann transport (80 atoms, 12 bands, 296 irreducible k-points): 2 s on 4 vCPUs (AMD EPYC).", "Together these used 4.6 vCPU-hours."]}}